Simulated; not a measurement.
{"formula": "ZnInGaO4", "crystal": "ordered InGaZnO4", "space_group": "R3m", "property": "how much a point defect lowers the lattice thermal conductivity", "of": {"defect": "Na on In's site", "site": "3a (0, 0, 0.2153)", "charge": 0, "unpaired_electrons": 0, "guest's_distance_from_that_site_in_r²SCAN_Å": 0.32, "masses_amu": {"Na": 23.0, "In": 114.8}, "1e20_per_cm3_as_percent_of_the_atoms": 0.12}, "series": ["Defects on In's site in ordered InGaZnO4, at a charge of 0, as scatterers of heat", "Na on In's site in ordered InGaZnO4, at each charge, as a scatterer of heat", "Na on In's site in different crystals, at a charge of 0, as a scatterer of heat"], "method": {"programs": "VASP 6.6.1 for the forces, phono3py 4.13 for three-phonon scattering and the Boltzmann equation, FourPhonon 1.3 for four-phonon scattering, and our own scripts for the sum over the three lowest branches, isotope scattering (by Tamura's formula), relaxations, force constants and T-matrix", "steps": ["The defect's spin and starting structure were taken from a separate search of ours in VASP, among several structures.", "It was relaxed in r²SCAN in supercells of 63 and 175 sites, and from r²SCAN's structure in HSE06 and in PBEsol in 63, each at that method's own lattice constants. Its distances and stretching constants are given for the large supercell in r²SCAN, and for the small one in the other two.", "In each of those, force constants were calculated for the guest and its first neighbours, and for any far-moved or spin-bearing atoms and their neighbours, by moves of ±0.02 Å, with symmetry used for equivalent atoms. In r²SCAN's small supercell that was done for the nearest 16 atoms, out to about the second neighbours, and every method takes the outer ones' part from there. HSE06 and PBEsol take the change from the small supercell to the large one from r²SCAN. Further out, to about 9 Å, the change in the force constants comes from the defect's strain and the pure crystal's third-order constants.", "Each phonon's rate of scattering is the T-matrix's, which holds to all orders for one defect in an endless crystal (after Mingo and others, 2010). It's averaged over the defect's orientations, multiplied by the concentration, and added to the phonon's other rates. A rate that is given for a frequency is a weighted mean over the phonons within about 12% of it, each scaled to it as the fourth power (or within about 20% and as the square, for the pure crystal's). So near a sharp resonance it can be far from the rate at that very frequency. Mass and bonds interfere, so their separate parts don't add up to the whole. A resonance here is a frequency at which one scattering channel's phase shift rises through an odd multiple of π/2, where that channel scatters as strongly as it can. It may be sharp or very broad, and is counted only if the shift goes on by at least 0.1π before it falls back. The shifts are found with the crystal's spectrum smoothed over about 0.2% of its highest frequency, so a resonance that needs a sharper feature of that spectrum, such as a flat band's edge, isn't counted. In 200 tests on coarser grids of frequencies and wavevectors, 96% gave the same result within 3%. In the others the lowest resonance moved by up to 60%, or was found on only one grid.", "The pure crystal was relaxed in each method, at 0 K and with no thermal expansion. HSE06's was relaxed in r²SCAN with the hybrid's change in the forces and stress added, as found in a supercell of 63 atoms.", "Its harmonic force constants come from moving each atom by ±0.02 Å, in r²SCAN in a supercell of 224 atoms. HSE06's and PBEsol's are those, plus the method's own difference from r²SCAN in 63 atoms. Each supercell has one k-point, away from Γ, and a cutoff of 420 eV. The dipoles' long-range part has VASP's Born charges in PBEsol, and the electronic permittivity in r²SCAN from our DFT code. It's multiplied by 1.07 in HSE06 and 0.89 in PBEsol, as fitted to their distant force constants.", "Its third- and fourth-order constants were fitted to the forces in small, randomly shaken supercells, in r²SCAN and in PBEsol. HSE06 has no fit of its own. It takes r²SCAN's, with the third order multiplied by 0.97, the ratio of the two methods' cubic forces in one shaken supercell.", "The conductivity is the lattice's alone, with three-phonon, four-phonon and natural isotope scattering, and is a mean over directions unless one is named. Relaxation times were summed over a mesh of 4,761 wavevectors, except in the three lowest branches, which our own script summed over 6,000 distinct ones that crowd towards Γ. There the three- and four-phonon rates are interpolated, with the three-phonon ones near Γ calculated on meshes two and four times as fine. For longer waves than were calculated, both are taken to fall as the square of the frequency. What the full solution of the Boltzmann equation adds to the relaxation times' result was taken from a mesh of 729 wavevectors, and the tunnelling between branches was added."], "known_error": "This method missed our pass mark against measurements at 300 K. For 11 impurities that give few free carriers, r²SCAN's added thermal resistivity is typically off by a factor of 1.6, either way, where the mark was 1.5. The worst three are off by 2.5 to 3, and the conductivity itself typically by 22%. Of 21 pairs of their samples that differ clearly, 15 are in the right order. A twelfth impurity gave no result. No oxide is in that check. The change in the force constants is cut off beyond the nearest atoms, in every method alike. Against r²SCAN's own forces for a frozen sound wave, on ten dopants, that put the bonds' part of the scattering off by about 10% in the middle of the acoustic band, and by a typical factor of 1.5 (2.7 at worst) at the lowest frequencies tested, either way. Against published calculations of 12 defects, r²SCAN's added resistivity is within 40% for nine. For three shallow dopants it's about two to four times smaller than theirs, which we haven't explained."}, "results": {"r²SCAN": {"mean_conductivity_at_300_K_W_per_m_K": {"pure": 24.6, "1e17 per cm³": 24.6, "1e18 per cm³": 24.5, "1e19 per cm³": 23.0, "1e20 per cm³": 16.7, "1e21 per cm³": 8.04}, "defects_per_cm3_that_lower_it_by": {"a tenth": 1.7e+19, "half": 3e+20}, "with_1e20_defects_per_cm3": {"fall_at_300_K_percent": 32, "added_thermal_resistivity_at_300_K_m_K_per_kW": 19, "conductivity_at_300_K_with_part_of_the_scattering_W_per_m_K": {"the change of mass alone": 23.0, "the change of the bonds alone": 16.3}, "other_conductivities_W_per_m_K": {"across c, at 300 K": {"pure": 27.8, "with_defects": 18.2}, "along c, at 300 K": {"pure": 18.2, "with_defects": 13.8}, "at 200 K": {"pure": 43.5, "with_defects": 25.2}, "at 400 K": {"pure": 17.2, "with_defects": 12.8}, "at 600 K": {"pure": 10.6, "with_defects": 8.64}, "with boundaries that limit free paths to 20 nm, at 300 K": {"pure": 5.76, "with_defects": 4.54}, "with boundaries that limit free paths to 100 nm, at 300 K": {"pure": 10.4, "with_defects": 7.03}, "with boundaries that limit free paths to 1000 nm, at 300 K": {"pure": 17.0, "with_defects": 10.6}}, "below_which_half_of_the_heat_is_carried_by_relaxation_times_at_300_K": {"frequency_THz": {"pure": 1.7}, "free_path_nm": {"pure": 180}}, "mean_scattering_rates_of_phonons_at_300_K_per_ns": {"0.5 THz": {"by_the_defects": 0.16, "by_their_mass_alone": 0.0099, "by_their_bonds_alone": 0.16, "in_the_pure_crystal": 1.8}, "1 THz": {"by_the_defects": 3.1, "by_their_mass_alone": 0.15, "by_their_bonds_alone": 3.0, "in_the_pure_crystal": 8.0}, "1.5 THz": {"by_the_defects": 21, "by_their_mass_alone": 0.72, "by_their_bonds_alone": 22, "in_the_pure_crystal": 21}, "2 THz": {"by_the_defects": 51, "by_their_mass_alone": 1.4, "by_their_bonds_alone": 99, "in_the_pure_crystal": 37}, "3 THz": {"by_the_defects": 91, "by_their_mass_alone": 12, "by_their_bonds_alone": 100, "in_the_pure_crystal": 130}, "4 THz": {"by_the_defects": 110, "by_their_mass_alone": 26, "by_their_bonds_alone": 120, "in_the_pure_crystal": 170}}}, "lowest_resonance": {"frequency_THz": 2.4}, "the_guest's_neighbours": [{"to": "2 O", "distance_Å": 2.2, "stretching_constant_eV_per_Å2": 3.2}, {"to": "2 O", "distance_Å": 2.25, "stretching_constant_eV_per_Å2": 2.4}, {"to": "1 O", "distance_Å": 2.35, "stretching_constant_eV_per_Å2": 1.1}, {"to": "1 O", "distance_Å": 2.42, "stretching_constant_eV_per_Å2": 0.4}], "In's_neighbours_in_the_pure_crystal": [{"to": "6 O", "distance_Å": 2.19, "stretching_constant_eV_per_Å2": 4.3}], "principal_stiffnesses_against_moving_that_atom_alone_eV_per_Å2": {"Na": [3.1, 8.0, 8.9], "In in the pure crystal": [10.3, 19.5, 19.5]}}, "HSE06": {"mean_conductivity_at_300_K_W_per_m_K": {"pure": 25.5, "1e17 per cm³": 25.5, "1e18 per cm³": 25.3, "1e19 per cm³": 24.0, "1e20 per cm³": 17.8, "1e21 per cm³": 8.78}, "defects_per_cm3_that_lower_it_by": {"a tenth": 1.9e+19, "half": 3.4e+20}, "with_1e20_defects_per_cm3": {"fall_at_300_K_percent": 30, "added_thermal_resistivity_at_300_K_m_K_per_kW": 17, "conductivity_at_300_K_with_part_of_the_scattering_W_per_m_K": {"the change of mass alone": 23.8, "the change of the bonds alone": 17.2}, "other_conductivities_W_per_m_K": {"across c, at 300 K": {"pure": 28.7, "with_defects": 19.3}, "along c, at 300 K": {"pure": 19.1, "with_defects": 14.8}, "at 200 K": {"pure": 44.8, "with_defects": 26.8}, "at 400 K": {"pure": 17.8, "with_defects": 13.5}, "at 600 K": {"pure": 11.0, "with_defects": 9.11}, "with boundaries that limit free paths to 20 nm, at 300 K": {"pure": 5.88, "with_defects": 4.64}, "with boundaries that limit free paths to 100 nm, at 300 K": {"pure": 10.7, "with_defects": 7.29}, "with boundaries that limit free paths to 1000 nm, at 300 K": {"pure": 17.4, "with_defects": 11.1}}, "below_which_half_of_the_heat_is_carried_by_relaxation_times_at_300_K": {"frequency_THz": {"pure": 1.7}, "free_path_nm": {"pure": 180}}, "mean_scattering_rates_of_phonons_at_300_K_per_ns": {"0.5 THz": {"by_the_defects": 0.12, "by_their_mass_alone": 0.0094, "by_their_bonds_alone": 0.11, "in_the_pure_crystal": 1.7}, "1 THz": {"by_the_defects": 2.2, "by_their_mass_alone": 0.14, "by_their_bonds_alone": 2.1, "in_the_pure_crystal": 8.2}, "1.5 THz": {"by_the_defects": 14, "by_their_mass_alone": 0.7, "by_their_bonds_alone": 15, "in_the_pure_crystal": 20}, "2 THz": {"by_the_defects": 35, "by_their_mass_alone": 1.5, "by_their_bonds_alone": 89, "in_the_pure_crystal": 35}, "3 THz": {"by_the_defects": 80, "by_their_mass_alone": 12, "by_their_bonds_alone": 93, "in_the_pure_crystal": 120}, "4 THz": {"by_the_defects": 110, "by_their_mass_alone": 27, "by_their_bonds_alone": 130, "in_the_pure_crystal": 170}}}, "lowest_resonance": {"frequency_THz": 2.6}, "the_guest's_neighbours": [{"to": "2 O", "distance_Å": 2.19, "stretching_constant_eV_per_Å2": 3.3}, {"to": "2 O", "distance_Å": 2.25, "stretching_constant_eV_per_Å2": 2.2}, {"to": "1 O", "distance_Å": 2.35, "stretching_constant_eV_per_Å2": 1.0}, {"to": "1 O", "distance_Å": 2.43, "stretching_constant_eV_per_Å2": 0.3}], "In's_neighbours_in_the_pure_crystal": [{"to": "6 O", "distance_Å": 2.19, "stretching_constant_eV_per_Å2": 4.1}], "principal_stiffnesses_against_moving_that_atom_alone_eV_per_Å2": {"Na": [3.0, 7.9, 8.6], "In in the pure crystal": [10.3, 19.5, 19.5]}}, "PBEsol": {"mean_conductivity_at_300_K_W_per_m_K": {"pure": 23.3, "1e17 per cm³": 23.3, "1e18 per cm³": 23.1, "1e19 per cm³": 21.8, "1e20 per cm³": 15.7, "1e21 per cm³": 7.56}, "defects_per_cm3_that_lower_it_by": {"a tenth": 1.6e+19, "half": 2.9e+20}, "with_1e20_defects_per_cm3": {"fall_at_300_K_percent": 33, "added_thermal_resistivity_at_300_K_m_K_per_kW": 21, "conductivity_at_300_K_with_part_of_the_scattering_W_per_m_K": {"the change of mass alone": 21.8, "the change of the bonds alone": 15.3}, "other_conductivities_W_per_m_K": {"across c, at 300 K": {"pure": 26.2, "with_defects": 17.1}, "along c, at 300 K": {"pure": 17.5, "with_defects": 13.1}, "at 200 K": {"pure": 41.0, "with_defects": 23.5}, "at 400 K": {"pure": 16.3, "with_defects": 12.0}, "at 600 K": {"pure": 10.2, "with_defects": 8.23}, "with boundaries that limit free paths to 20 nm, at 300 K": {"pure": 5.48, "with_defects": 4.32}, "with boundaries that limit free paths to 100 nm, at 300 K": {"pure": 9.81, "with_defects": 6.62}, "with boundaries that limit free paths to 1000 nm, at 300 K": {"pure": 16.0, "with_defects": 9.94}}, "below_which_half_of_the_heat_is_carried_by_relaxation_times_at_300_K": {"frequency_THz": {"pure": 1.6}, "free_path_nm": {"pure": 190}}, "mean_scattering_rates_of_phonons_at_300_K_per_ns": {"0.5 THz": {"by_the_defects": 0.2, "by_their_mass_alone": 0.011, "by_their_bonds_alone": 0.19, "in_the_pure_crystal": 1.9}, "1 THz": {"by_the_defects": 3.9, "by_their_mass_alone": 0.16, "by_their_bonds_alone": 3.9, "in_the_pure_crystal": 8.4}, "1.5 THz": {"by_the_defects": 27, "by_their_mass_alone": 0.77, "by_their_bonds_alone": 30, "in_the_pure_crystal": 22}, "2 THz": {"by_the_defects": 62, "by_their_mass_alone": 1.6, "by_their_bonds_alone": 98, "in_the_pure_crystal": 40}, "3 THz": {"by_the_defects": 97, "by_their_mass_alone": 11, "by_their_bonds_alone": 120, "in_the_pure_crystal": 120}, "4 THz": {"by_the_defects": 98, "by_their_mass_alone": 26, "by_their_bonds_alone": 110, "in_the_pure_crystal": 190}}}, "lowest_resonance": {"frequency_THz": 2.3}, "the_guest's_neighbours": [{"to": "2 O", "distance_Å": 2.19, "stretching_constant_eV_per_Å2": 3.2}, {"to": "2 O", "distance_Å": 2.26, "stretching_constant_eV_per_Å2": 2.2}, {"to": "1 O", "distance_Å": 2.34, "stretching_constant_eV_per_Å2": 1.1}, {"to": "1 O", "distance_Å": 2.41, "stretching_constant_eV_per_Å2": 0.5}], "In's_neighbours_in_the_pure_crystal": [{"to": "6 O", "distance_Å": 2.19, "stretching_constant_eV_per_Å2": 4.1}], "principal_stiffnesses_against_moving_that_atom_alone_eV_per_Å2": {"Na": [3.0, 7.4, 8.2], "In in the pure crystal": [9.7, 18.4, 18.4]}}}, "agreement": "At 300 K, 1e20 of these defects per cm³ lower the mean conductivity by 32% in r²SCAN, 30% in HSE06 and 33% in PBEsol. So the methods roughly agree on the added resistivity, whose largest value is 1.23 times the smallest. Beside that of the In that it replaces, the guest's mean stiffness is 59% lower in r²SCAN, 61% lower in HSE06 and 60% lower in PBEsol. In every method the change of the bonds alone scatters more than that of mass. The lowest resonance is at 2.4 THz in r²SCAN, 2.6 THz in HSE06 and 2.3 THz in PBEsol.", "structure": {"host": {"cell_in_Å": {"r²SCAN": {"a": 3.317, "c": 25.809}, "HSE06": {"a": 3.313, "c": 25.837}, "PBEsol": {"a": 3.317, "c": 25.791}}, "sites_in_r²SCAN": [["Zn", "3a", 0.0, 0.0, -0.0004], ["In", "3a", 0.0, 0.0, 0.2153], ["Ga", "3a", 0.0, 0.0, 0.4313], ["O", "3a", 0.0, 0.0, 0.0973], ["O", "3a", 0.0, 0.0, 0.3548], ["O", "3a", 0.0, 0.0, 0.507], ["O", "3a", 0.0, 0.0, 0.9232]], "starting_structure": "a calculated one from the Materials Project"}, "the_guest's_place_in_r²SCAN_as_fractions_of_the_cell": [0.024, 0.012, 0.203], "nearby_atoms_in_r²SCAN_in_Å_from_the_guest_with_x_along_a_and_y_in_the_plane_of_a_and_b": [["Na", 0.0, 0.0, 0.0], ["O", -0.07, 2.04, -0.8], ["O", 1.73, -1.08, -0.8], ["O", -1.54, -0.01, 1.64], ["O", -0.78, -1.33, 1.64], ["O", -1.9, -1.09, -0.86], ["O", 1.71, 0.99, 1.4], ["O", -0.07, -0.04, -2.68], ["In", 1.59, 2.81, 0.33], ["In", 3.23, -0.02, 0.33], ["Ga", -0.07, 1.89, -2.7], ["Ga", 1.6, -1.01, -2.7], ["Ga", -1.74, -1.01, -2.73], ["In", 1.71, -2.93, 0.14], ["In", -1.68, 2.95, 0.14], ["In", -3.38, -0.14, 0.29], ["In", -1.81, -2.86, 0.29]]}, "notes": {"on all the methods": ["These values are for this defect alone, spread at random, with no clusters or precipitates. The higher concentrations may be far more than the crystal can dissolve.", "Spin–orbit coupling is left out.", "In r²SCAN, the added resistivity at 1e20 per cm³ changes by 0.26% without the finest mesh of wavevectors, by relaxation times, and by 3.1% if the second neighbours' own force constants come from the strain alone.", "The real material's atoms are disordered, which scatters phonons strongly. This ordered model conducts much better, so a defect lowers its conductivity by a larger share.", "The pure crystal's own force constants and scattering rates were calculated once beforehand, in 1,491 core-hours, which the runs below leave out."]}, "run_times": ["r²SCAN relaxation in VASP (63 atoms): 1,422 s on 16 vCPUs (AMD EPYC).", "r²SCAN force constants in VASP, 2 runs (63 atoms): 2,264 to 2,578 s each on 16 vCPUs (AMD EPYC, Intel Xeon).", "the change in the force constants, and the supercell's stability, 4 runs: 2 to 3 s each on 4 vCPUs (AMD EPYC, Intel Xeon).", "r²SCAN relaxation in VASP, 3 runs (175 atoms): 710 to 6,611 s each on 32 vCPUs (AMD EPYC).", "r²SCAN force constants in VASP, 8 runs (175 atoms): 2,068 to 7,307 s each on 32 vCPUs (AMD EPYC, Intel Xeon).", "the T-matrix, and the Boltzmann equation in phono3py, 3 runs: 240 to 512 s each on 16 vCPUs (AMD EPYC).", "the scattering's phase shifts, for any resonances, 3 runs: 74 to 95 s each on 16 vCPUs (Intel Xeon).", "HSE06 relaxation in VASP (63 atoms): 1,312 s on 16 vCPUs (Intel Xeon).", "HSE06 force constants in VASP, 8 runs (63 atoms): 1,857 to 3,376 s each on 16 vCPUs (AMD EPYC).", "PBEsol relaxation in VASP (63 atoms): 327 s on 16 vCPUs (AMD EPYC).", "PBEsol force constants in VASP (63 atoms): 2,167 s on 16 vCPUs (AMD EPYC)."]}